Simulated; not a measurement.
{"formula": "CsLiZnS2", "space_group": "I-4m2", "property": "effective masses", "method": {"name": "r²SCAN without spin–orbit coupling or phonons, as the bare bands' conductivity masses, averaged over each edge's carriers at 300 K", "program": "The DFT code and BoltzTraP2 26.3.1", "known_error": "In our tests against HSE06 with spin–orbit coupling, r²SCAN's mean masses were 8% off for the electrons of 12 semiconductors and 13% off for the holes of nine, which were mostly too light."}, "notes": ["A carrier's mass is the harmonic mean over directions.", "The distance to the next band is the least at one k-point, among the states within 0.1 eV of the edge.", "Spin–orbit coupling splits a degenerate valence top, and can make the holes' density-of-states mass lighter.", "The remaining notes are on the crystal's structure and ground state.", "The gap in r²SCAN is typically 20 to 30% too narrow, by our tests."], "structure": {"cell": {"a": 4.045, "c": 14.157}, "sites": [["Cs", "2a", 0, 0, 0], ["Li", "2c", 0, 0.5, 0.25], ["Zn", "2d", 0, 0.5, 0.75], ["S", "4e", 0, 0, 0.3414]], "relaxed_in": "r²SCAN", "starting_structure": "a calculated one from the Materials Project"}, "values": {"electron_mass_mₑ": 0.3, "electron_masses_by_direction_mₑ": {"in the ab plane": 0.27, "along c": 0.42}, "electron_density_of_states_mass_mₑ": 0.3, "effective_density_of_conduction_states_at_300_K_per_cm3": 4.1e+18, "conduction_bottom_at": "Γ", "distance_to_the_next_conduction_band_eV": 0.83, "hole_mass_mₑ": 2.0, "hole_masses_by_direction_mₑ": {"in the ab plane": 1.6, "along c": 3.7}, "hole_density_of_states_mass_mₑ": 3.6, "effective_density_of_valence_states_at_300_K_per_cm3": 1.7e+20, "valence_top_at": "Γ", "distance_to_the_next_valence_band_eV": 0.0}, "ground_state": {"method": "r²SCAN", "program": "dft", "energy_above_hull_meV_per_atom": 0, "magnetic_order": "none"}, "notes_on_the_results": {"notes": ["Two bands meet at the valence top, to within 5 meV."]}, "run_times": {"this_property": ["r²SCAN single point with band energies, 7 runs (5 atoms, 72 k-points): from 4 s (bands at 1 k-point) to 20 s (bands at 320 k-points) on 4 vCPUs (Intel Xeon), summing to 96 s.", "BoltzTraP2, band interpolation and Boltzmann transport (5 atoms, 4 bands, 482 irreducible k-points): 17 s on 4 vCPUs (Intel Xeon).", "Together these used 7.5 vCPU-minutes."]}}